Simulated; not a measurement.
{"material": "amorphous Hf₆₄La₃₆ oxynitride with 13% N", "family": "amorphous high-κ oxides", "design": {"base": "Hf", "second": "La", "second_percent": 36, "third": null, "third_percent": 0, "fourth": null, "fourth_percent": 0, "nitrogen": 13}, "nominal_atomic_percent": {"Hf": 23.63, "La": 13.29, "N": 8.2, "O": 54.88}, "method": "One cell of this glass, which learned potentials quenched from the melt and DFT then relaxed. One cell's values scatter about the glass's. Springs kept the hot anions from pairing. So fast a quench leaves more disorder than a real glass has, and the composition may really crystallise or unmix. VASP then calculated the cells in r²SCAN+rVV10 at one k-point, without spin. A cell counts as relaxed if no force is over 0.15 eV/Å. A learned potential proposes how the ions follow a strain or a field, and directions in which it slides are pinned. That can leave one cell's modulus a fifth too high. The moduli are Voigt's averages, an upper bound. Neighbours are counted within 1.32 times the cation's usual distance to its three nearest anions, and their means are over the cations. The mean bond length averages each kind of bond's median. The formation energy is from the elements' crystals and molecules, whose runs had their own cutoff and k-meshes, with no correction. The electrons' responses are plain r²SCAN's. The spectrum is of independent electrons on a finer mesh, with the empty bands raised by HSE06's shift. Tauc's line is fitted where α is 30,000 to 200,000 per cm, and no gap is given where it ends well below the cells' lowest transitions. The index is at 633 nm, from ε∞ in a finite field, with that spectrum's dispersion.", "check_against_measurements": {"summary": "Against measurements on dense films and bulk glasses of oxides and oxynitrides, this method's mean error, and its root-mean-square error in a change, were: density 1% low and 5% (45 cases); Young's modulus 18% low and 21% (29 cases); index 1% high and 3% (34 cases); dielectric constant κ 3% low and 37% (76 cases); Tauc gap 13% low and 23% (31 cases, and 1 with no value). Over amorphous materials of all sorts, they were 1% high and 2% for 50 bond lengths, and 1% high and 13% for 53 coordination numbers. No formation energy or thermal conductivity was compared.", "properties": {"density": {"bar": "met", "least_change_taken_as_resolved": "12%"}, "Young's modulus": {"bar": "missed, with an error in a change of 21% (23% among films), against a bar of 11% and 64% for predicting no change", "least_change_taken_as_resolved": "26%"}, "refractive index": {"bar": "missed, with an error in a change of 4.1% among films, against a bar of 3.5% and 19% for predicting no change", "least_change_taken_as_resolved": "7%"}, "dielectric constant κ": {"bar": "missed, with an error in a change of 37% (45% among films), against a bar of 15% and 90% for predicting no change", "least_change_taken_as_resolved": "57%"}, "Tauc gap": {"bar": "missed, with an error in a change of 23%, against a bar of 9% and 39% for predicting no change", "least_change_taken_as_resolved": "26%"}, "mean bond length": {"bar": "missed, with an error in a change of 2.7% among films, against a bar of 2% and 22% for predicting no change", "least_change_taken_as_resolved": "4%"}, "mean coordination number": {"bar": "missed, with an error in a change of 13% (15% among films), against a bar of 10% and 69% for predicting no change", "least_change_taken_as_resolved": "17%"}}}, "known_limit": "In the comparison with measurements, five of nine films with much La or Zr had a calculated κ of 1.6 to 1.8 times the measured one, though two of LaLuO₃ had a third too little. So a rise in κ that comes from adding either may not be real.", "atoms_in_the_cell": {"Hf": 23, "La": 12, "N": 8, "O": 52}, "density_g_per_cm3": 7.727, "youngs_modulus_gpa": 94.96, "mean_coordination": 6.143, "mean_bond_length_angstrom": 2.254, "formation_energy_ev_per_atom": -3.391, "bulk_modulus_gpa": 88.473, "shear_modulus_gpa": 35.94, "failures": [], "structure_from_the_learned_potential": {"cubic_cell_side_angstrom": 11.339, "positions_angstrom": {"Hf": [[9.39, 7.049, 0.758], [9.054, 4.326, 6.823], [6.983, 1.208, 11.267], [5.573, 9.275, 3.916], [1.04, 0.451, 11.014], [10.764, 6.937, 5.469], [3.6, 0.061, 5.128], [4.155, 0.891, 10.646], [2.115, 6.824, 1.415], [9.99, 4.398, 3.076], [3.336, 2.412, 8.025], [6.042, 2.947, 5.566], [1.619, 3.28, 10.887], [7.381, 6.08, 3.971], [0.313, 8.835, 10.872], [7.646, 9.606, 1.414], [9.777, 3.868, 10.551], [9.733, 1.767, 4.895], [4.223, 5.611, 3.966], [2.803, 7.887, 5.488], [5.878, 6.806, 0.835], [3.99, 5.044, 10.764], [3.916, 9.745, 1.1]], "La": [[3.661, 1.875, 2.342], [9.043, 9.664, 4.757], [5.051, 9.917, 8.045], [1.014, 10.245, 3.153], [8.691, 7.47, 8.559], [10.044, 1.469, 1.622], [6.656, 3.856, 9.302], [0.461, 9.464, 7.334], [1.527, 3.618, 4.812], [11.145, 1.83, 8.067], [1.334, 5.818, 8.239], [5.412, 6.436, 7.053]], "N": [[3.926, 6.967, 0.377], [1.118, 7.296, 6.395], [9.811, 8.398, 6.69], [3.846, 10.218, 3.187], [5.818, 1.456, 9.612], [2.285, 1.541, 9.653], [5.382, 0.697, 0.997], [5.991, 4.851, 4.935]], "O": [[9.12, 3.292, 8.618], [3.269, 5.654, 5.741], [7.352, 7.914, 4.561], [3.722, 3.028, 0.124], [4.289, 10.191, 10.375], [7.491, 7.825, 0.188], [8.335, 11.168, 0.396], [7.987, 2.565, 5.949], [8.72, 2.775, 3.31], [2.161, 9.844, 5.458], [2.872, 4.158, 9.249], [11.132, 2.707, 3.628], [5.907, 4.94, 0.085], [10.602, 3.112, 6.15], [1.76, 2.921, 7.045], [1.215, 2.051, 1.094], [10.306, 0.376, 6.375], [10.849, 1.817, 10.533], [11.336, 10.6, 0.939], [11.054, 8.582, 4.202], [2.169, 1.084, 4.12], [5.122, 3.237, 7.296], [10.409, 5.697, 7.296], [3.596, 0.596, 7.113], [10.435, 3.991, 1.145], [9.014, 5.326, 4.937], [7.542, 5.389, 7.652], [5.324, 10.285, 5.617], [0.107, 5.415, 4.036], [4.753, 7.591, 4.745], [0.497, 10.469, 9.569], [2.048, 5.079, 0.375], [2.64, 6.955, 3.319], [5.009, 5.582, 9.105], [9.04, 5.702, 10.516], [8.631, 5.846, 2.312], [5.701, 8.833, 1.704], [4.866, 1.697, 4.582], [10.157, 0.182, 3.603], [9.161, 8.625, 2.084], [7.239, 10.31, 3.245], [3.72, 8.183, 7.256], [0.936, 7.814, 9.299], [5.796, 6.19, 2.673], [2.74, 0.069, 0.784], [0.237, 4.152, 9.634], [9.777, 8.438, 10.556], [0.104, 7.15, 0.863], [6.603, 8.293, 8.028], [3.292, 4.034, 3.259], [8.108, 2.849, 11.256], [2.04, 8.858, 1.038]]}}, "structure_relaxed_by_dft": {"cubic_cell_side_angstrom": 11.301, "positions_angstrom": {"Hf": [[9.273, 7.036, 0.704], [9.057, 4.323, 6.776], [6.982, 1.18, 11.053], [5.577, 9.244, 3.933], [1.043, 0.414, 10.996], [10.753, 6.915, 5.392], [3.59, 0.067, 5.16], [4.127, 0.86, 10.703], [1.962, 6.74, 1.535], [10.01, 4.397, 2.993], [3.425, 2.395, 8.08], [6.054, 2.948, 5.578], [1.545, 3.249, 10.911], [7.395, 6.044, 3.927], [0.291, 8.769, 10.844], [7.559, 9.617, 1.39], [9.751, 3.864, 10.458], [9.745, 1.789, 4.852], [4.233, 5.604, 3.967], [2.787, 7.914, 5.404], [5.823, 6.809, 0.844], [3.917, 5.005, 10.83], [3.816, 9.507, 1.122]], "La": [[3.718, 1.872, 2.381], [9.039, 9.638, 4.693], [4.992, 9.877, 8.08], [1.037, 10.299, 3.128], [8.662, 7.456, 8.471], [9.951, 1.453, 1.566], [6.65, 3.982, 9.314], [0.481, 9.429, 7.316], [1.558, 3.602, 4.814], [11.186, 1.832, 8.021], [1.405, 5.793, 8.163], [5.344, 6.412, 7.04]], "N": [[3.827, 6.972, 0.528], [1.139, 7.27, 6.331], [9.8, 8.379, 6.609], [3.788, 10.109, 3.218], [5.653, 1.482, 9.498], [2.304, 1.504, 9.664], [5.492, 0.837, 0.986], [6.006, 4.835, 4.916]], "O": [[9.101, 3.272, 8.548], [3.262, 5.595, 5.742], [7.333, 7.89, 4.488], [3.646, 2.995, 0.202], [4.351, 10.089, 10.469], [7.396, 7.858, 0.132], [8.315, 11.103, 0.307], [8.006, 2.583, 5.89], [8.718, 2.799, 3.26], [2.113, 9.859, 5.476], [2.875, 4.105, 9.293], [11.12, 2.725, 3.595], [5.835, 4.919, 0.155], [10.63, 3.127, 6.116], [1.849, 2.922, 7.052], [1.183, 1.96, 1.136], [10.308, 0.397, 6.332], [10.863, 1.828, 10.486], [11.257, 10.526, 0.909], [11.045, 8.555, 4.13], [2.186, 1.118, 4.138], [5.161, 3.302, 7.307], [10.409, 5.697, 7.231], [3.572, 0.576, 7.135], [10.462, 3.948, 1.068], [9.063, 5.321, 4.874], [7.527, 5.386, 7.593], [5.309, 10.264, 5.625], [0.178, 5.451, 3.885], [4.759, 7.551, 4.774], [0.511, 10.405, 9.535], [1.986, 5.044, 0.448], [2.628, 6.98, 3.389], [4.938, 5.629, 9.17], [8.892, 5.653, 10.439], [8.594, 5.796, 2.242], [5.66, 8.778, 1.754], [4.854, 1.706, 4.614], [10.129, 0.2, 3.561], [9.057, 8.594, 2.042], [7.201, 10.324, 3.233], [3.676, 8.18, 7.225], [0.973, 7.754, 9.282], [5.788, 6.172, 2.676], [2.745, 11.273, 0.838], [0.248, 4.146, 9.563], [9.727, 8.376, 10.456], [0.002, 7.059, 0.851], [6.566, 8.277, 7.977], [3.277, 4.058, 3.216], [8.099, 2.814, 11.155], [1.906, 8.754, 1.091]]}}, "run_times": ["melt and quench on the learned potential PET-MAD-S 1.6 (with VASP's single points, to correct its pressure), 6 runs (95 to 103 atoms): 8,740 to 11,144 s each on 4 vCPUs (AMD EPYC).", "r²SCAN+rVV10 relaxation in VASP, 6 runs (95 to 103 atoms): 764 to 3,774 s each on 16 vCPUs (AMD EPYC, Intel Xeon).", "r²SCAN response to a field in VASP, 4 runs (95 to 103 atoms): 1,584 to 3,438 s each on 16 vCPUs (AMD EPYC, Intel Xeon).", "r²SCAN+rVV10 force constants in VASP, 4 runs (95 to 103 atoms): 1,071 to 1,984 s each on 16 vCPUs (AMD EPYC).", "r²SCAN+rVV10 elastic constants in VASP, 6 runs (95 to 103 atoms): 1,232 to 4,653 s each on 16 vCPUs (AMD EPYC, Intel Xeon).", "HSE06 levels in VASP, 4 runs (95 to 103 atoms): 333 to 595 s each on 16 vCPUs (AMD EPYC, Intel Xeon).", "r²SCAN optical spectrum in VASP, 4 runs (95 to 103 atoms): 1,109 to 1,623 s each on 16 vCPUs (AMD EPYC)."]}